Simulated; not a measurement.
{"formula": "Hf3Fe7Co2", "space_group": "R-3m", "property": "relaxed structure and formation energy", "method": {"name": "r²SCAN", "program": "dft", "known_error": "On magnetic metals in our tests, it missed measured formation enthalpies by 0.08 eV per atom and volumes by 2% on average. Its competing phases and elements may have used any of our builds. Put on one zero, their energies agreed within 0.13 meV per atom in nine of ten, but about one magnetic run in fifty ended in another state."}, "notes": ["A learned potential took the relaxation's first steps, and DFT finished it. No distortion of lower symmetry was looked for, except any that an order of spins or orbitals brings, so the crystal may be unstable against one.", "The values with spin–orbit coupling rest on a further run, with no atom moved and the spins started along c. All the others leave it out.", "The hull is built from a list of measured and predicted phases of these elements, in the same method. Most of those were relaxed by a learned potential and then loosely by DFT, which in a few left the potential's cell as it was.", "In our tests the cohesive energies of 22 transition metals missed by 0.4 eV per atom on average, and a compound carries its elements' errors in proportion.", "The states at the Fermi level are averaged over about 0.1 eV.", "A label such as Hf1 counts that element's sites, in the structure's order.", "The formation energy is relative to hcp Hf, ferromagnetic bcc Fe and ferromagnetic fcc Co (lower in r²SCAN than its usual form).", "Our list of phases has no other structure of this formula, so none was compared.", "r²SCAN puts the magnetic metals Cr, Fe and Co too low in energy beside many of their compounds, so one that has been made can seem unstable, most of all where that element is among its competing phases. In our tests, the formation energies of CoSb, Co₂P, Zr₂Co, HfCo₂, FeGe, FeSi and Cr₃Si lay about 0.1 to 0.2 eV per atom above measured ones, but those of Pt's alloys with Cr or Fe (CrPt₃, FePt, FePt₃ and Fe₃Pt) lay about as far below.", "r²SCAN can give a metal moments that are too large, or that the real one lacks, and can choose the wrong order."], "values": {"formation_energy_eV_per_atom": -0.174, "energy_above_hull_meV_per_atom": 81, "cohesive_energy_eV_per_atom": 5.27, "band_gap_eV": 0.0, "states_at_fermi_level_per_eV_per_atom": 0.68, "unenhanced_sommerfeld_coefficient_mJ_per_K2_per_mol_of_atoms": 1.6, "density_g_per_cm3": 10.47, "volume_Å3_per_atom": 13.8, "magnetic_order": "ferrimagnetic", "kind_of_order_is_decided_in_this_method": true, "net_moment_μB_per_formula_unit": 17.16, "formation_energy_with_spin_orbit_eV_per_atom": -0.177, "band_gap_with_spin_orbit_eV": 0.0, "states_at_fermi_level_with_spin_orbit_per_eV_per_atom": 0.66, "dimensions_of_bonding": 3, "is_polar": false, "nearest_neighbours_Å": {"Fe–Co": 2.43, "Fe–Fe": 2.43, "Hf–Fe": 2.82, "Hf–Co": 2.83}, "neighbours": {"Hf1": "6 Co at 2.83 Å, 12 Fe at 3.16 Å and 2 Hf at 3.40 Å", "Hf2": "12 Fe (6 at 2.82, 3 at 2.89 and 3 at 2.94 Å) and 4 Hf (3 at 3.06 and 1 at 3.40 Å)", "Fe1": "6 Fe at 2.45 Å and 6 Hf at 2.89 Å [icosahedron]", "Fe2": "5 Fe (2 at 2.43, 1 at 2.45 and 2 at 2.47 Å), 2 Co at 2.43 and 2.45 Å and 5 Hf (2 at 2.82, 1 at 2.94 and 2 at 3.16 Å) [icosahedron]", "Co": "6 Fe (3 at 2.43 and 3 at 2.45 Å), 3 Hf at 2.83 Å and 3 Co at 2.83 Å"}, "lowest_mixture_of_other_formulas": [{"formula": "HfFe2", "space_group": "Fd-3m", "share_of_atoms": 0.667, "formation_energy_eV_per_atom": -0.256, "structure_is_from": "the Materials Project"}, {"formula": "FeCo", "space_group": "Pm-3m", "share_of_atoms": 0.278, "formation_energy_eV_per_atom": -0.219, "structure_is_from": "the Materials Project"}, {"formula": "HfCo", "space_group": "Pm-3m", "share_of_atoms": 0.056, "formation_energy_eV_per_atom": -0.412, "structure_is_from": "the Materials Project"}], "energy_above_that_mixture_meV_per_atom": 81}, "structure": {"cell": {"a": 4.9, "c": 23.903}, "sites": [["Hf", "3a", 0, 0, 0], ["Hf", "6c", 0, 0, 0.1421], ["Fe", "3b", 0, 0, 0.5], ["Fe", "18h", 0.1654, 0.8346, 0.2501], ["Co", "6c", 0, 0, 0.3332]], "relaxed_in": "r²SCAN", "before_relaxation": {"source": "a calculated one from the Alexandria database", "space_group": "R-3m", "cell": {"a": 4.861, "c": 23.98}, "sites": [["Hf", "3a", 0, 0, 0], ["Hf", "6c", 0, 0, 0.1414], ["Fe", "3b", 0, 0, 0.5], ["Fe", "18h", 0.1649, 0.8351, 0.2497], ["Co", "6c", 0, 0, 0.3334]]}}, "notes_on_the_results": {"notes": ["The relaxed crystal is itself among the listed phases, one from Alexandria."]}, "run_times": {"relaxation_and_ground_state": ["The learned potential PET-OMat, first guess at the structure, which DFT may not use (12 atoms): 11 s on 4 vCPUs (AMD EPYC).", "r²SCAN single point, 3 runs (12 atoms, spin-polarised): from 46 s (64 k-points) to 2.0 min (256 k-points, light settings) on 4 vCPUs (Intel Xeon), summing to 4.6 min.", "r²SCAN relaxation, 4 runs (spin-polarised): from 44 s (12 atoms, 256 k-points, 6 steps) to 97 s (24 atoms, 120 k-points, 8 steps) on 16 vCPUs, summing to 4.3 min.", "r²SCAN single point, 10 runs (12 atoms, 256 k-points, light settings): from 11 s to 74 s (spin-polarised) on 4 vCPUs, summing to 5.7 min.", "r²SCAN single point, 10 runs (spin-polarised): from 20 s (12 atoms, 500 k-points) to 80 s (24 atoms, 128 k-points, light settings) on 16 vCPUs, summing to 6.1 min.", "r²SCAN single point with band energies (12 atoms, 500 k-points, bands at 150 k-points, spin-polarised): 24 s on 16 vCPUs (AMD EPYC).", "r²SCAN single point with density of states (12 atoms, 108 k-points, 864-point k-mesh for the density of states, spin-polarised): 13 s on 16 vCPUs (AMD EPYC).", "r²SCAN+SOC single point with density of states (12 atoms, 108 k-points, 864-point k-mesh for the density of states): 32 s on 16 vCPUs (AMD EPYC).", "Together these used 3.8 vCPU-hours."]}}